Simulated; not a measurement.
{"formula": "C8H14CuO12", "space_group": "P2_1", "property": "band gap and magnetic moments under pressure", "method": {"name": "r²SCAN+rVV10, from cells of slightly less and more volume with the shape and atoms relaxed, at 0 K", "program": "dft", "known_error": "In our tests of r²SCAN on nine mostly stiff crystals without moments, the gap's dE/d ln V was on average 1.0 eV from the measured one and its dE/dP 7 meV per GPa, though a soft crystal's error per GPa can be many times that, and those tests say nothing of a magnet's slopes."}, "notes": ["Its molecules, chains or layers are only weakly bound to one another, so the modulus, and any slope per GPa, is rough.", "The remaining notes are on the crystal's structure and ground state.", "r²SCAN binds monovalent Cu in oxides too weakly against divalent Cu and the metal, by about 0.1 eV for each Cu atom in our test against measurement. So it makes Cu₂O unstable against CuO and Cu, though the real one is stable.", "Without a U, the gap in r²SCAN+rVV10 of a compound with moments on an open d shell can be several times too narrow.", "r²SCAN+rVV10 can choose the wrong magnetic order, or give one to a crystal that really has none."], "caution": "The crystal's structure or ground state is in some doubt; see the notes after the results.", "structure": {"cell": {"a": 7.529, "b": 10.064, "c": 7.907, "beta": 93.15}, "sites": [["Cu", "2a", 0.2267, 0.0008, 0.2409], ["H", "2a", -0.0078, 0.1595, 0.6437], ["H", "2a", 0.0591, 0.5469, 0.1938], ["H", "2a", 0.059, 0.7408, -0.0113], ["H", "2a", 0.0934, 0.402, 0.8745], ["H", "2a", 0.0763, 0.8695, 0.5654], ["H", "2a", 0.1403, 0.6028, 0.6469], ["H", "2a", 0.2085, 0.4888, 0.5316], ["H", "2a", 0.3101, 0.4993, 0.0237], ["H", "2a", 0.3844, 0.3973, 0.897], ["H", "2a", 0.3864, 0.2685, 0.1713], ["H", "2a", 0.4359, 0.1432, 0.777], ["H", "2a", 0.4415, 0.4412, 0.3882], ["H", "2a", 0.4444, 0.5917, 0.661], ["H", "2a", 0.492, 0.3204, 0.5451], ["C", "2a", 0.0054, 0.1413, 0.7797], ["C", "2a", 0.0863, 0.7516, 0.1257], ["C", "2a", 0.1825, 0.2554, 0.3428], ["C", "2a", 0.1974, 0.1292, 0.8402], ["C", "2a", 0.2879, 0.7451, 0.1549], ["C", "2a", 0.3187, 0.8428, 0.6467], ["C", "2a", 0.3777, 0.2455, 0.3061], ["C", "2a", 0.4938, 0.3406, 0.4098], ["O", "2a", 0.0282, 0.8794, 0.1795], ["O", "2a", 0.0894, 0.1505, 0.3174], ["O", "2a", 0.1206, 0.3631, 0.3904], ["O", "2a", 0.2009, 0.8747, 0.5224], ["O", "2a", 0.2446, 0.1037, 0.9868], ["O", "2a", 0.2469, 0.5611, 0.6072], ["O", "2a", 0.2821, 0.4164, 0.9626], ["O", "2a", 0.2791, 0.8196, 0.7907], ["O", "2a", 0.3112, 0.1506, 0.7224], ["O", "2a", 0.364, 0.6353, 0.148], ["O", "2a", 0.3717, 0.853, 0.1854], ["O", "2a", 0.4237, 0.1092, 0.3356]], "relaxed_in": "r²SCAN+rVV10", "starting_structure": "a measured one from the Crystallography Open Database"}, "values": {"gap_slope_with_pressure_meV_per_GPa": -75.6, "gap_slope_with_log_volume_eV": 1.75, "least_direct_gap_slope_with_log_volume_eV": 1.74, "log_moment_slope_with_log_volume": null, "hydrostatic_bulk_modulus_GPa": 23.2}, "ground_state": {"method": "r²SCAN+rVV10", "program": "dft", "energy_above_hull_meV_per_atom": 110, "band_gap_eV": 1.87, "magnetic_order": "ferromagnetic", "kind_of_order_is_decided_in_this_method": false}, "notes_on_the_results": {"notes": ["With 2% less and more volume (steps of 0.02 in ln V), and the shape and atoms relaxed, in the same magnetic order, the pressure changes by +0.50 and −0.42 GPa, which is a bulk modulus of 23.2 GPa. Each 1% of volume changes a by 0.13%, b by 0.20% and c by 0.68%, and the angles too.", "The r²SCAN+rVV10 gap changes by −36 meV when squeezed and by +34 meV when stretched, so dE/d ln V is 1.75 eV and dE/dP is −75.6 meV per GPa.", "The gap stays direct, so the least direct gap has nearly the same slope.", "The moments are too weak for a slope, at 0.032 μB per atom. From the squeezed cell to the stretched one, the integral of the spin density's size is 0.032, 0.032 and 0.032 μB per atom.", "The remaining notes are on the crystal's structure and ground state.", "Its volume ends 6% smaller than in the measured structure from which it began. The calculation leaves out thermal and zero-point expansion.", "The magnetic order is undecided, since the lowest states are too close to rank with confidence. The spins lie 7.1 Å or more apart and hardly couple, so they would be paramagnetic at all but the lowest temperatures."]}, "run_times": {"this_property": ["r²SCAN+rVV10 relaxation in a fixed cell, 7 runs (70 atoms, 72 k-points, spin-polarised): from 48 s (1 step) to 8.3 min (11 steps) on 16 vCPUs, summing to 40 min.", "r²SCAN+rVV10 single point with band energies, 3 runs (70 atoms, 72 k-points, bands at 43 k-points, spin-polarised): 62 s to 2.4 min each on 16 vCPUs, summing to 4.8 min.", "Together these used 12 vCPU-hours."]}}